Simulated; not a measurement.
{"formula": "HgZnS2", "space_group": "Pmn2_1", "property": "second-order optical susceptibility", "method": {"name": "r²SCAN perturbation theory to third order, for the electrons at low frequency with the ions held", "program": "The DFT code, with our own scripts for the figures over directions", "known_error": "In our tests on CdTe, ZnGeP₂, GaAs and ZnO, whose gaps in r²SCAN are under 1.5 eV, the largest entries were 1.2, 1.2, 1.35 and 3.2 times those measured with infrared light (ZnO's by Zu et al., arXiv:2304.14532), and a smaller entry was far rougher."}, "notes": ["The response has local fields but no excitons, and keeps r²SCAN's own gap, which is about 0.9 eV on its k-mesh, though a mesh can miss the band edges.", "d is half of χ⁽²⁾, in Voigt's notation with x, y and z along a, b and c. Symmetry, and Kleinman's at low frequency, gives the entries that aren't listed, and all change sign in the inverted crystal.", "A powder's d is Kurtz and Perry's root mean square over orientations, which ignores phase matching. The largest d is a size, without its sign.", "A direction in square brackets is a lattice vector's.", "The tests that give the known error had no compound of Hg.", "The values leave out spin–orbit coupling."], "caution": "The crystal's structure or ground state is in some doubt; see the notes after the results.", "structure": {"cell": {"a": 3.959, "b": 8.032, "c": 5.66}, "sites": [["Hg", "2a", 0, 0.1402, 0], ["Zn", "2a", 0, 0.6165, 0.0062], ["S", "2a", 0, 0.3956, 0.7342], ["S", "2a", 0, 0.8606, 0.7869]], "relaxed_in": "r²SCAN", "starting_structure": "a calculated one from the Alexandria database"}, "values": {"powder_d_pm_per_V": 35.2, "largest_d_with_pump_and_harmonic_polarised_alike_pm_per_V": 54.4, "light_polarised_for_that_d": "along [011]", "d_pm_per_V": {"d32": -45.6, "d31": 36.1, "d33": -8.31}, "refractive_indices_for_light_polarised": {"along a": 2.635, "along b": 2.713, "along c": 2.642}, "miller_ratio_pm_per_V": 0.156}, "ground_state": {"method": "r²SCAN", "program": "dft", "energy_above_hull_meV_per_atom": 31, "magnetic_order": "none"}, "notes_on_the_results": {"notes": ["Miller's ratio is the powder's d over the cube of the mean linear susceptibility. The run bounds its own numerical error at 0.04 pm/V in an entry of d.", "The remaining notes are on the crystal's structure and ground state.", "Without spin–orbit coupling, a narrow gap in r²SCAN of a compound of Sb, Te, Hg or Tl can be too wide as well as too narrow."]}, "run_times": {"this_property": ["r²SCAN DFPT Raman tensors and χ⁽²⁾ with their ground state (8 atoms, 72 k-points, 440-point k-mesh for the density and further k-points of its own for the field's response): 3.6 min on 16 vCPUs (AMD EPYC)."]}}